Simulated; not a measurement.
{"formula": "Y2RhAl4Ge2", "space_group": "I4/mmm", "property": "electric field gradients and quadrupole couplings", "method": {"name": "r²SCAN", "program": "dft", "known_error": "In our tests on 74 crystals, 83 quadrupole couplings of various elements lay typically 10% from the measured ones, and within 25% four times in five, though small ones can be far off."}, "notes": ["The gradients are for atoms at rest. Vzz is the tensor's principal value of largest size. A coupling is the size of eQVzz/h, for the isotope's tabulated quadrupole moment Q (Stone, IAEA, INDC(NDS)-0833, 2021)."], "caution": "Some of these results are doubtful; see the notes after them.", "structure": {"cell": {"a": 4.188, "c": 19.566}, "sites": [["Y", "4e", 0, 0, 0.1848], ["Rh", "2a", 0, 0, 0], ["Al", "8g", 0, 0.5, 0.0683], ["Ge", "4e", 0, 0, 0.3366]], "relaxed_in": "r²SCAN", "starting_structure": "a calculated one, made by putting other elements into a structure from the Materials Project or the Crystallography Open Database and relaxing it with the learned potential PET-OMat"}, "values": {"sites": {"Y": {"Vzz_1e21_V_per_m2": 0.27, "asymmetry": 0.0}, "Rh": {"Vzz_1e21_V_per_m2": 3.51, "asymmetry": 0.0}, "Al": {"Vzz_1e21_V_per_m2": 3.99, "asymmetry": 0.93, "Vzz_axis": "at right angles to c", "isotope": "27Al", "quadrupole_coupling_size_MHz": 14.2, "highest_NQR_line_MHz": 3.79}, "Ge": {"Vzz_1e21_V_per_m2": -0.04}}}, "ground_state": {"method": "r²SCAN", "program": "dft", "energy_above_hull_meV_per_atom": 0, "magnetic_order": "none"}, "notes_on_the_results": {"notes": ["By Löwdin's projections, Al's p orbital along the axis of Vzz holds 0.54 electrons, and the two across it 0.77 each on average. These counts move charge from anions to cations, so they compare only between sites with like neighbours, and to about 0.03 electron. In our tests such counts followed large changes of a gradient, but not always those of about 10%.", "At Y, Rh and Ge, a coarser mesh of k-points may change the gradient by up to a quarter, or by 0.04 × 10²¹ V/m² where it is small.", "At Ge the asymmetry comes out as 0.00, and 73Ge's coupling and highest NQR line as 0.18 and 0.03 MHz. Only Vzz is given as a value, and it shows only that the gradient is near zero, since in a metal so small a one may be mostly the k-mesh's noise.", "Where the asymmetry is near 1, Vzz's sign and axis say little."]}, "run_times": {"this_property": ["r²SCAN single point with electric field gradients (9 atoms, 2,352 k-points): 10 s on 16 vCPUs (AMD EPYC).", "r²SCAN single point with electric field gradients (9 atoms, 1,125 k-points): 13 s on 4 vCPUs (AMD EPYC).", "r²SCAN single point (9 atoms, 576 k-points): 16 s on 4 vCPUs (AMD EPYC).", "Together these used 4.6 vCPU-minutes."]}}